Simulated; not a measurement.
{"formula": "NpRu2", "space_group": "Fd-3m", "property": "optical response and colour of a metal", "method": {"name": "r²SCAN", "program": "dft", "known_error": "In our tests on 21 metals, its reflectance near 633 nm missed the measured one by 4 percentage points in the median, but by 19 to 28 in copper, TiN and AuAl₂, and in an earlier test by 38 in VN."}, "notes": ["The spectrum is that of independent particles, without local fields or spin–orbit coupling. The free electrons' damping isn't calculated, but taken as 0.1 eV. The transitions between bands are smeared by 0.1 eV, and their lifetimes, which would smooth peaks and dips, are left out.", "A reflectance is a flat surface's at normal incidence, and the colour is that of its mirror reflection in daylight. They and ε are means over polarisations. The film is free-standing and has that mean ε, and the sunlight is AM1.5G. The sphere is far smaller than the wavelength, and a value for a range is a mean over photon energy.", "These are the figures of the magnetic order that is given, and can change much with that order. The plasma energy and colour can be far off if the moments are false. Correlation, which makes the electrons of a narrow f band heavier, is left out, so the real plasma energies are probably lower. r²SCAN misplaces the f levels of Np, so the transitions from or to them are unreliable.", "The lowest plasmon is taken as the first energy at which ε₁ rises through zero with an ε₂ under 2, or under 5 if that zero is sharp. The strongest peak of energy loss can lie far higher. Over 8 eV ε₁ often grazes zero, so the plasmon can be many eV wide, and another zero could have counted. Its energy hasn't been tested against measurement.", "The remaining notes are on the crystal's structure and ground state.", "A partly filled 5f shell has several states in r²SCAN, and a calculation can end in one that is up to 0.1 eV per atom above the lowest, with another gap and another ranking of the magnetic orders. In our tests, r²SCAN's volumes for metals with moments on uranium, plutonium or americium ran from 6% too small to 15% too large.", "The ground state's moments on neptunium are the spins alone, without the orbital moments that spin–orbit coupling brings. The real moments on neptunium, and their order, may be quite different, and in many such metals they vanish.", "DFT can miss strong correlation in the 5f bands of neptunium, so the real states at the Fermi level may be quite different.", "The magnetic orders were compared without spin–orbit coupling, which is strong on Ru, and can change which is lowest.", "r²SCAN can give a metal moments that are too large, or that the real one lacks, and can choose the wrong order."], "values": {"unscreened_plasma_energy_of_free_electrons_eV": 3.98, "lowest_plasmon_eV": 10.64, "interband_onset_eV": null, "reflectance_percent": {"450 nm": 62, "550 nm": 65, "633 nm": 67, "650 nm": 67}, "permittivity_at_633_nm": {"ε1": -8.2, "ε2": 38}, "interband_ε2": {"0.5 eV": 100, "0.75 eV": 72, "1 eV": 62, "1.25 eV": 68, "1.5 eV": 47, "2 eV": 36, "3 eV": 22, "5 eV": 11}, "plasmonic_quality_−ε1/ε2_at_633_nm": 0.22, "colour_CIELAB": {"L*": 85, "a*": 1, "b*": 3, "C*": 3}, "sunlight_absorbed_by_an_opaque_piece_percent": 33, "daylight_through_a_10_nm_film_percent": 13, "absorption_of_a_small_sphere_in_water_um2_per_um3": {"400 to 700 nm": 9.6, "700 to 1350 nm": 2.7}, "mean_interband_ε2_from_800_to_2500_nm": 68}, "structure": {"origin_choice": 2, "cell": {"a": 7.508}, "sites": [["Np", "8a", 0.125, 0.125, 0.125], ["Ru", "16d", 0.5, 0.5, 0.5]], "relaxed_in": "r²SCAN", "starting_structure": "a measured one from the Crystallography Open Database"}, "ground_state": {"method": "r²SCAN", "program": "dft", "energy_above_hull_meV_per_atom": 0, "magnetic_order": "ferrimagnetic"}, "notes_on_the_results": {"notes": ["The mean ε₁ first rises through zero at 0.73 eV, but with an ε₂ of 77 that is too damped to count as a plasmon. The lowest zero that is sharp, or has little loss, is the plasmon at 10.64 eV.", "The mean ε₂ of the transitions between bands is already over 1 at 0.3 eV, the lowest energy that is looked at, so no onset is given. A clear window, in which it stays under 1 just above the plasmon, is looked for only where the plasmon lies under 5 eV.", "The absorption of a small sphere of it in water has no strong, clear peak between 0.5 and 5 eV, but rises to 47 μm² per μm³ by 5 eV. The sphere's plasmon needs ε₁ near −3.5 and a small ε₂."]}, "run_times": {"this_property": ["r²SCAN single point with independent-particle optics (6 atoms, 1,024 k-points, 76 empty bands, spin-polarised): 12 min on 4 vCPUs (AMD EPYC)."]}}